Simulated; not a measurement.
{"formula": "C8H8AgN3O3", "space_group": "P-1", "property": "effective masses", "method": {"name": "r²SCAN+rVV10 without spin–orbit coupling or phonons, as the bare bands' conductivity masses, averaged over each edge's carriers at 300 K", "program": "The DFT code and BoltzTraP2 26.3.1"}, "notes": ["A carrier's mass is the harmonic mean over directions.", "The distance to the next band is the least at one k-point, among the states within 0.1 eV of the edge.", "Values are capped at 50 mₑ. A heavier mass is only rough, and the interpolation's noise can make it far too light.", "The remaining notes are on the crystal's structure and ground state.", "r²SCAN+rVV10 puts Cu's and Ag's filled d levels too high, so such a compound's gap is typically 0.6 to 1.1 eV too narrow, and can close."], "caution": "Some of these results are doubtful; see the notes after them.", "structure": {"cell": {"a": 6.691, "b": 8.008, "c": 9.38, "alpha": 70.16, "beta": 73.38, "gamma": 73.57}, "sites": [["Ag", "2i", 0.0315, 0.3492, 0.1977], ["C", "2i", 0.1851, 0.3068, 0.5006], ["C", "2i", 0.2336, 0.0723, 0.9868], ["C", "2i", 0.2343, 0.908, 0.1036], ["C", "2i", 0.3149, 0.0775, 0.8301], ["C", "2i", 0.3206, 0.3455, 0.588], ["C", "2i", 0.3178, 0.7519, 0.0572], ["C", "2i", 0.4066, 0.9196, 0.7834], ["C", "2i", 0.4039, 0.758, 0.8995], ["O", "2i", 0.0937, 0.1748, 0.568], ["O", "2i", 0.1847, 0.4084, 0.3656], ["O", "2i", 0.1986, 0.8123, 0.575], ["N", "2i", 0.1584, 0.2469, 0.9941], ["N", "2i", 0.1857, 0.3559, 0.8536], ["N", "2i", 0.2799, 0.257, 0.7528], ["H", "2i", 0.0946, 0.8225, 0.5137], ["H", "2i", 0.1661, 0.904, 0.224], ["H", "2i", 0.1773, 0.9347, 0.5829], ["H", "2i", 0.2906, 0.4907, 0.5729], ["H", "2i", 0.3153, 0.6223, 0.1447], ["H", "2i", 0.4882, 0.2985, 0.5376], ["H", "2i", 0.4741, 0.9228, 0.6632], ["H", "2i", 0.4692, 0.6324, 0.8676]], "relaxed_in": "r²SCAN+rVV10", "starting_structure": "a measured one from the Crystallography Open Database"}, "values": {"electron_mass_mₑ": 5.0, "electron_masses_by_direction_mₑ": {"at 23° from [1−11]": 2.5, "at 19° from [1−1−1]": 5.6, "at 24° from [110]": "over 50"}, "electron_density_of_states_mass_mₑ": 6.6, "effective_density_of_conduction_states_at_300_K_per_cm3": 4.3e+20, "conduction_bottom_at": "Γ", "distance_to_the_next_conduction_band_eV": 0.07, "hole_mass_mₑ": 2.9, "hole_masses_by_direction_mₑ": {"at 5° from c": 1.2, "at 14° from [1−10]": 6.5, "at 22° from [110]": 17}, "hole_density_of_states_mass_mₑ": 4.2, "effective_density_of_valence_states_at_300_K_per_cm3": 2.1e+20, "valence_top_at": "Γ", "distance_to_the_next_valence_band_eV": 0.02}, "ground_state": {"method": "r²SCAN+rVV10", "program": "dft", "energy_above_hull_meV_per_atom": 258, "magnetic_order": "none"}, "notes_on_the_results": {"notes": ["Electrons, whose edge lies at Γ: 2.45 mₑ at 23° from [1−11], 5.64 at 19° from [1−1−1] and 61 at 24° from [110], with a harmonic mean of 4.98. Their density-of-states mass, with all bands and valleys, is 6.61 mₑ. At the edge's own wavevector, the next band lies 0.24 eV higher. Among the states within 0.1 eV of the edge, that vertical distance falls to about 0.07 eV.", "The remaining notes are on the crystal's structure and ground state.", "Its volume ends 5% smaller than in the measured structure from which it began. The calculation leaves out thermal and zero-point expansion."], "on_the_method": {"known_error": "We have no test on bands as narrow as its electrons', whose masses depend strongly on the functional, and whose real carriers often hop as small polarons, while in our tests the holes' masses of nine semiconductors were 13% off HSE06's."}}, "run_times": {"this_property": ["r²SCAN+rVV10 single point with band energies, 5 runs (46 atoms, 24 k-points): from 12 s (bands at 62 k-points) to 43 s (bands at 262 k-points) on 16 vCPUs (AMD EPYC), summing to 2.9 min.", "BoltzTraP2, band interpolation and Boltzmann transport (46 atoms, 5 bands, 591 irreducible k-points): 8 s on 4 vCPUs (AMD EPYC).", "Together these used 47 vCPU-minutes."]}}